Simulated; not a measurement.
{"formula": "MgCO3", "space_group": "R-3c", "property": "relaxed structure and ground state", "method": {"name": "LDA", "program": "dft", "in_general": "The crystal is relaxed with density functional theory in a plane-wave PAW code, using LDA, the local density approximation, with spin. DFT starts from a learned potential's guess (PET-MAD or PET-OMat) where that lies near the starting structure, and from the starting structure too where the guess goes far. A few collinear magnetic orders are tried wherever a moment survives, and the relaxation keeps the starting symmetry unless such an order lowers it. All this is at 0 K, for perfectly ordered crystals, without zero-point energy, spin–orbit coupling, a Hubbard U or long-range dispersion forces.", "caveats": ["Its PAW files were made for PBE, and in tests two programs' LDA formation energies typically differed by 0.01 eV per atom, and by 0.02 in oxides."]}, "values": {"volume_Å3_per_atom": 8.91, "density_g_per_cm3": 3.14, "formation_energy_eV_per_atom": -2.364, "band_gap_eV": 5.02, "least_direct_gap_eV": 5.63, "magnetic_order": "none"}, "structure": {"cell": {"a": 4.598, "c": 14.593}, "sites": [["Mg", "6b", 0, 0, 0], ["C", "6a", 0, 0, 0.25], ["O", "18e", 0.2784, 0, 0.25]], "relaxed_in": "LDA", "starting_structure": "a measured one from the Crystallography Open Database", "before_relaxation": {"space_group": "R-3c", "cell": {"a": 4.635, "c": 15.019}, "sites": [["Mg", "6b", 0, 0, 0], ["C", "6a", 0, 0, 0.25], ["O", "18e", 0.2778, 0, 0.25]]}}, "measured": ["Measured at 297 K: a = 4.635 Å and c = 15.019 Å (Markgraf and Reeder, American Mineralogist 70, 590, 1985; COD 9000971). The relaxed volume is 4.4% smaller. In the measured cell, the relaxed fractional coordinates put every atom within 0.01 Å of its measured place."], "notes_on_the_results": {"notes": ["Relaxed MgCO₃: space group R-3c, 10 atoms in the primitive cell, 8.91 Å³ per atom, 3.14 g/cm³", "Neighbours: Mg has 6 O at 2.07 Å [MgO₆ octahedron]. C has 3 O at 1.28 Å. O has 1 C at 1.28 Å and 2 Mg at 2.07 Å. The shortest Mg–Mg distance is 3.60 Å.", "Formation energy: −2.364 eV per atom, from hcp Mg (space group P6_3/mmc), graphite (space group P6_3/mmc) and O₂ molecules.", "Magnetism: no moments survive from a start with parallel spins.", "Band gap (LDA): 5.02 eV, indirect, from a point near k = (0.31, 0.31, 0) to a point near k = (0, 0, 1.04). The least direct gap is 5.63 eV, at a point near k = (0.02, 0.02, 0.67). Here k is in the reciprocal axes of the conventional cell."]}, "run_times": {"this_calculation": ["LDA single point, 2 runs (10 atoms): 10 s (448 k-points) and 14 s (100 k-points, spin-polarised) on 4 vCPUs (Intel Xeon).", "LDA relaxation (10 atoms, 100 k-points, 5 steps): 5 s on 4 vCPUs (Intel Xeon).", "LDA single point with band energies, 3 runs (10 atoms, 100 k-points): from 2 s (bands at 29 k-points) to 13 s (bands at 92 k-points) on 4 vCPUs (Intel Xeon), summing to 17 s.", "Together these used 3.1 vCPU-minutes."]}}